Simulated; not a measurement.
{"title": "A matched pair for the selective deposition of Mo: Mo(NtBu)₂(NMe₂)₂, with SiMe₂(NMe₂)₂ as the inhibitor, on TiN(100) and on Al₂O₃", "precursor": "Mo(NtBu)₂(NMe₂)₂ [bis(tert-butylimido)bis(dimethylamido)molybdenum]", "inhibitor": "SiMe₂(NMe₂)₂ [bis(dimethylamino)dimethylsilane]", "co-reactant": "H₂ [hydrogen]", "series": ["Selective deposition: each precursor, after SiMe₂(NMe₂)₂ [bis(dimethylamino)dimethylsilane], on two surfaces. The first is bare TiN(100), and the second is amorphous Al₂O₃ with 7.2 OH per nm²", "Selective deposition: Mo(NtBu)₂(NMe₂)₂ [bis(tert-butylimido)bis(dimethylamido)molybdenum], after each inhibitor, on two surfaces. The first is bare TiN(100), and the second is amorphous Al₂O₃ with 7.2 OH per nm²"], "method": "Plane-wave PAW DFT, on periodic slabs. Learned potentials quenched any glass and proposed the poses and paths, and r²SCAN+rVV10 refined the lowest, so it gives the structures, bond lengths and charges. The other functionals' energies are single points on those structures, with hybrids only where the slab has a gap. A lower pose or path may exist, and only a few sorts of first reaction were searched. On a layer those were up to three sorts at what is left of the surface, and one attack on the inhibitor.", "known_errors": "Such calculations failed our test of whether they predict a measured selectivity. A kinetic rule, which we fixed beforehand, turned their energies into a call of growth on one surface, on the other, or with no selectivity. It was right for 22 of 50 published cases (44%), where always saying “no selectivity” is right for 25. Of the 25 selective cases it got 6 and had 3 backwards, and it called 9 of the other 25 selective. Where all the functionals agreed it was right for 19 of 38. On 24 further cases it got 11, as does that same guess. This tests the slabs, the energies and that rule together, and says nothing of any one energy's accuracy. The simpler comparisons of rates that are given here weren't tested themselves, and neither they nor the methods' agreement should be read as a forecast of whether or where a film grows. Each surface is one small, ideal patch, which is taken to stay as it is. A rate is that of the most reactive site that was found, however scarce, so a face with few such sites can seem as reactive as one with many. Steps, grain boundaries, dirt, later reactions, the precursor's decomposition in the gas and the growth of nuclei are left out, so a ratio of first steps' rates isn't a film's selectivity. This method's transition states missed our check against measurements: r²SCAN+rVV10 put 18 of 19, mostly of small molecules on silicon and metals, lower against the gas than experiments do, and was off by 0.38 eV on average (76% of their mean size, or 3.7 decades in a rate at 250 °C), and rev-vdW-DF2 by 0.30 eV (59%). A second check judged r²SCAN+rVV10's mean errors by pass marks that we fixed beforehand. Its measurements are mostly of small molecules, and its desorptions mostly of weakly bound ones, near 200 K. The 55 free-energy barriers to desorption from metals were 22% off, mostly too high, which passes, but is no better than guessing one value for all (rev-vdW-DF2 was 30% off, mostly too low, and misses). Without Au and Ag r²SCAN+rVV10's error is 32%, which would miss. The 31 on bare oxides and graphite were 18% off, which passes (rev-vdW-DF2 was 29% off, and misses). The 20 prefactors of desorption were 1.5 decades off, mostly too high, which only just passes, but is no better than guessing one value for all. The 16 free-energy barriers to a first reaction on metals were 26% off, mostly too low, which misses (rev-vdW-DF2 was 26% off, mostly too low, and misses). The 14 free-energy barriers to a layer's decomposition on metals were 51% off, mostly too high, which misses, and is no better than guessing one value for all (rev-vdW-DF2 was 50% off, and misses). The worst was four times too high, in a perfect layer that left its fragments no free site, and 3 more layers gave no value. The 10 chances that a precursor reacts at a collision were 4.2 decades off, too high in 8, which misses, and is no better than guessing one value for all (rev-vdW-DF2 was 4.0 decades off, too high in 8, and misses). About half of those references are our estimates from the dose that saturates a face, whereas the calculation is for its best site. The 12 chances that H₂ or CH₄ reacts at a collision with a metal were 1.6 decades off, too high in 12, which passes (rev-vdW-DF2 was 1.0 decades off, too high in 10, and passes). The 43 full layers' densities were 27% off, which misses. On metals the outcome was right for 42 of 43 molecules that react on heating, and 18 of 27 that leave whole, which misses. Another 5 of its slowest cases hadn't ended. No rate was checked for a precursor of Mo, Ru or Hf, on a native oxide, or for any precursor on a layer. The Al₂O₃ slab isn't in its lowest form. The values here count from the slab as it was prepared, unless they say otherwise.", "definitions": "Energies are electronic ones, in eV, with no zero-point term. A binding energy, a top and a reaction energy count from the surface and the molecule apart, and are negative where they lie lower. A reaction's top is its highest saddle, or what stands in for one, and its products may lie higher still. Its barrier is that top above the whole molecule's bound state, as it's given. No barrier was searched between that state and the gas or a path's start, so the desorption barrier is taken as the binding's size. A reaction's values are those of the site where its path was followed, and its product may lie lower at another. A table of the fastest reaction's rates takes each method's own fastest at each temperature. Where an earlier saddle is given, though, it does lie between the gas and the bound state, and the top is the highest after it. But on a layer each reaction's way in from the gas was followed too, and gives the top where it's the harder step. A layer's loss counts from the intact layer, with any co-reactant apart. It's that of one of the better-held molecules, so a weaker one may go sooner, and the last ones later. A method that has no value for it is given r²SCAN+rVV10's in the fates. Those and the uptakes are a freshly dosed layer's, before any co-reactant. A star marks what is bound to the surface, and ·H a molecule or ligand that has taken up a hydrogen.", "rates": {"about": "Rates are by transition-state theory, from each named method's energies on r²SCAN+rVV10's structures, with a value for each temperature. The spread is the range of the methods' logarithms. rev-vdW-DF2 and optB88-vdW are close kin, so their agreement shows little. Gases are ideal, with their translation, rigid rotation, symmetry number and spin. Calculated vibrations are r²SCAN+rVV10's harmonic ones, of the whole molecule and of the surface's light atoms that it engages. A small imaginary one counts as real, and any under 50 cm⁻¹ is raised to that. Estimated vibrations come from a rule of ours, which turns a gas's rigid motions into soft vibrations and is fitted to calculated ones, so their prefactors are only typical ones. On 919 calculated states, most of them outside that fit, it misses the free energy's thermal part by 12% on average (about 13-fold in a rate at 280 °C), and by far more with bulky ligands, so it's shifted to match a like calculated state where there is one. For a bulky precursor that is bonded or reacting on an insulator's layer, that shift instead comes from fits of ours to how tightly its structure is held, made on about 4,000 calculated states. With each face left out in turn, they miss those states' thermal part by 5% on average (about threefold in a rate at 250 °C). They're less sure in the most crowded states, and at a top that is no saddle. On a conductor's layer the same fits are used, and are less sure, since they were made on insulators. They're corrected there by half of their mean miss on the clean face, for that precursor or else for others. Every site is taken to cover 0.2 nm², to match the calculated one, to ignore its neighbours and to trap each molecule that strikes it while it's empty. Desorption follows from that by detailed balance. Where an earlier saddle lies between the gas and the bound molecule, desorption has to cross that too. “At once” marks a constant over kT/h, about 10¹³ s⁻¹, where this theory fails and no spread is given. A reaction's rate is how fast an unreacted site is converted for good, if that were its only reaction. A product can fall back until its by-product leaves, or until a further step uses it up, which is assumed to take a second. Only the time that a site spends unreacted is counted, so a rate can exceed that step's. A layer's group that leaves as a molecule counts as lost only once it's in the gas. An H atom that splits off an arriving molecule on a metal is assumed not to return. The rate includes the wait for a molecule, so it can't exceed the collisions, and methods that all reach that limit may still differ on the barrier. Tunnelling, other conformers and a weakly bound molecule's free gliding are left out, so the spread isn't the whole error. These are single steps on an ideal face, and not rates of growth.", "celsius": [150, 250, 350], "pressures_Pa": {"precursor": 10, "inhibitor": 100, "co-reactant": 100}}, "surfaces": {"TiN(100)": {"is": "bare TiN(100)", "work_function_eV": {"r²SCAN+rVV10": 2.78}}, "Al₂O₃": {"is": "amorphous Al₂O₃ with 7.2 OH per nm²", "note": "This is one patch of 1.1 nm² of one glass, whose sites differ from each other and from other patches'.", "slab's_band_edges_from_the_vacuum_eV": {"r²SCAN+rVV10": {"highest_filled": -6.72, "lowest_empty": -2.13}, "HSE06-D3(BJ)": {"highest_filled": -7.6, "lowest_empty": -1.92}}}}, "precursor_on_the_clean_surfaces": {"TiN(100)": {"whole_molecule": {"held_by": "4 bonds between its N and the face's Ti and 1 bond between its Mo and the face's N", "shortest_distances_Å": {"its N to the face's Ti": 1.93, "its Mo to the face's N": 2.06}, "its_most_stretched_bond": "Mo–N, by 16%", "bader_charge_of_the_bound_molecule_e": -1.49, "binding_energy_eV": {"r²SCAN+rVV10": -4.38, "rev-vdW-DF2": -3.51, "optB88-vdW": -3.94, "spread": "0.87 eV (20%)"}, "vibrations": "calculated", "desorption": {"log10_prefactor_per_second_at_250_C": 24.7, "log10_rate_constant_per_second": {"r²SCAN+rVV10": [-26.5, -16.7, -10.1], "rev-vdW-DF2": [-16.2, -8.3, -3.0], "optB88-vdW": [-21.3, -12.5, -6.5], "spread": [10.3, 8.4, 7.1]}}}, "fastest_reaction_by_r²SCAN+rVV10_at_250_C": {"equation": "Mo(NtBu)₂(NMe₂)₂ → Mo(NtBu)₂(NMe₂)* + NMe₂*", "doubts": ["Some of these results are doubtful; see the notes after them."], "sort": "scission of its Mo–NMe₂ bond", "lengths_at_its_top_Å": {"Mo–N, parting": 3.7}, "bader_charge_of_the_gas's_atoms_at_its_end_e": -1.53, "reaction_energy_eV": {"r²SCAN+rVV10": -4.17, "rev-vdW-DF2": -3.3, "optB88-vdW": -3.75, "spread": "0.87 eV (21%)"}, "vibrations": "calculated", "log10_prefactor_per_second_at_250_C": 13.6, "notes_on_the_results": {"doubts": ["By r²SCAN+rVV10 at 250 °C its product mostly falls back, so its rate rests on the assumed further step, and would be higher if that is quicker."]}}, "other_reactions": [{"equation": "Mo(NtBu)₂(NMe₂)₂ → C₁₂H₂₉MoN₄* + H*, by C–H scission, with the H going to the face's N", "doubts": ["Some of these results are doubtful; see the notes after them."], "r²SCAN+rVV10": {"reaction_energy_eV": -2.49}, "notes_on_the_results": {"doubts": ["At 250 °C its product mostly falls back.", "Its product is only a shoulder just past the saddle, and no settled form of it was found."]}}]}, "Al₂O₃": {"doubts": ["Some of these results are doubtful; see the notes after them."], "whole_molecule": {"held_by": "1 bond between its N and the face's Al, 1 bond between its Mo and the face's O and 2 hydrogen bonds between its N and the face's H", "shortest_distances_Å": {"its N to the face's Al": 1.97, "its Mo to the face's O": 2.08, "its N to the face's H": 1.49}, "its_most_stretched_bond": "Mo–N, by 13%", "bader_charge_of_the_bound_molecule_e": 0.0, "binding_energy_eV": {"r²SCAN+rVV10": -1.76, "rev-vdW-DF2": -1.32, "optB88-vdW": -1.71, "HSE06-D3(BJ)": -1.75, "ωB97M-V": -1.79, "spread": "0.47 eV (27%)"}, "vibrations": "calculated", "desorption": {"log10_prefactor_per_second_at_250_C": 24.6, "log10_rate_constant_per_second": {"r²SCAN+rVV10": [4.5, 8.3, 10.9], "rev-vdW-DF2": [9.7, 12.3, 12.8], "optB88-vdW": [5.0, 8.7, 11.3], "HSE06-D3(BJ)": [4.5, 8.3, 10.9], "ωB97M-V": [4.1, 8.0, 10.7], "spread": [5.6, 4.3, 2.1]}}}, "fastest_reaction_by_r²SCAN+rVV10_at_250_C": {"equation": "O–H* + Mo(NtBu)₂(NMe₂)₂ → O–Mo(NtBu)₂(NMe₂)* + HNMe₂ (one of its paths)", "doubts": ["Some of these results are doubtful; see the notes after them."], "sort": "exchange of its NMe₂ with the face's O–H", "lengths_at_its_top_Å": {"O–H, parting": 1.17, "H–N, forming": 1.35, "Mo–O, forming": 2.63}, "reaction_energy_with_the_by_product_in_the_gas_eV": {"r²SCAN+rVV10": -0.85, "rev-vdW-DF2": -0.6, "optB88-vdW": -0.92, "HSE06-D3(BJ)": -1.03, "ωB97M-V": -0.97, "spread": "0.43 eV (51%)"}, "the_same_with_the_product_settled_to_a_lower_form_which_the_rates_do_not_use_eV": {"r²SCAN+rVV10": -1.72, "rev-vdW-DF2": -1.39, "optB88-vdW": -1.73, "HSE06-D3(BJ)": -1.85, "ωB97M-V": -1.95, "spread": "0.56 eV (33%)"}, "desorption_barrier_of_the_by_product_eV": {"r²SCAN+rVV10": 1.52, "rev-vdW-DF2": 1.4, "optB88-vdW": 1.54, "HSE06-D3(BJ)": 1.38, "ωB97M-V": 1.65, "spread": "0.27 eV (18%)"}, "vibrations": "calculated", "log10_prefactor_per_second_at_250_C": 15.0, "notes_on_the_results": {"doubts": ["Another proposed path, which might be lower, came to nothing in DFT."]}}, "other_reactions": [{"equation": "O–H* + Mo(NtBu)₂(NMe₂)₂ → O–Mo(NtBu)(NHtBu)(NMe₂)₂*", "doubts": ["Some of these results are doubtful; see the notes after them."], "r²SCAN+rVV10": {"earlier_saddle_on_the_way_to_the_bound_molecule_eV": -1.51, "reaction_energy_eV": -1.77}, "notes_on_the_results": {"doubts": ["At 250 °C its product mostly falls back.", "Its product is only a shoulder just past the saddle, and no settled form of it was found.", "Its path starts from a form in which a proton has moved. The one way there that DFT traced has a saddle above the rest of its path, at about -1.51 eV in r²SCAN+rVV10. The bound molecule lies behind that too, so it counts in the rate from the gas, but not in the barrier from there. Another way might be lower."]}}, {"equation": "O–H* + Mo(NtBu)₂(NMe₂)₂ → O–Mo(NtBu)₂(NMe₂)* + HNMe₂ (one of its paths)", "doubts": ["Some of these results are doubtful; see the notes after them."], "r²SCAN+rVV10": {"reaction_energy_with_the_by_product_in_the_gas_eV": -0.19, "the_same_with_the_product_settled_to_a_lower_form_which_the_rates_do_not_use_eV": -1.03}, "notes_on_the_results": {"doubts": ["No barrier was found.", "Its rate has the by-product leave before the product takes its settled form. If the two go together, the reaction may last more readily than its rate says, by up to 2.6 decades in r²SCAN+rVV10 at 250 °C."]}}], "notes_on_the_results": {"doubts": ["One of the face's protons moved to, or well towards, another atom under the bound molecule. The binding includes that, and no barrier to it was searched for.", "D3's coefficients for Mo switch near these structures, by a step of about 0.13 eV for each such atom, so HSE06-D3(BJ)'s values are less sure."]}}}, "inhibitor_on_the_clean_surfaces": {"TiN(100)": {"cell": "1.16 nm², 104 atoms before the gas, 3×3 k-points and 510 eV", "whole_molecule": {"held_by": "2 bonds between its N and the face's Ti", "shortest_distances_Å": {"its N to the face's Ti": 2.5}, "its_most_stretched_bond": "Si–N, by 4%", "bader_charge_of_the_bound_molecule_e": -0.07, "binding_energy_eV": {"r²SCAN+rVV10": -1.43, "rev-vdW-DF2": -1.17, "optB88-vdW": -1.4, "spread": "0.26 eV (18%)"}, "vibrations": "calculated", "desorption": {"log10_prefactor_per_second_at_250_C": 20.5, "log10_rate_constant_per_second": {"r²SCAN+rVV10": [4.8, 7.8, 9.8], "rev-vdW-DF2": [7.9, 10.3, 11.9], "optB88-vdW": [5.2, 8.2, 10.1], "spread": [3.1, 2.5, 2.1]}}}, "fastest_reaction_by_r²SCAN+rVV10_at_250_C": {"equation": "SiMe₂(NMe₂)₂ → SiMe₂(NMe₂)* + NMe₂*", "doubts": ["Some of these results are doubtful; see the notes after them."], "sort": "scission of its Si–NMe₂ bond", "lengths_at_its_top_Å": {"Si–N, parting": 2.28}, "bader_charge_of_the_gas's_atoms_at_its_end_e": 0.17, "reaction_energy_eV": {"r²SCAN+rVV10": -1.52, "rev-vdW-DF2": -1.19, "optB88-vdW": -1.42, "spread": "0.33 eV (22%)"}, "vibrations": "calculated", "log10_prefactor_per_second_at_250_C": 11.1, "notes_on_the_results": {"doubts": ["Its reaction energy is that of a lower form of the product, to which no way was calculated."]}}, "other_reactions": [{"equation": "SiMe₂(NMe₂)₂ → C₆H₁₇N₂Si* + H*, by C–H scission, with the H going to the face's N", "r²SCAN+rVV10": {"reaction_energy_eV": -0.26}, "notes_on_the_results": {"doubts": ["At 250 °C its product mostly falls back."]}}, {"equation": "SiMe₂(NMe₂)₂ → C₆H₁₇N₂Si* + H*, by C–H scission, on the face's metal atoms", "r²SCAN+rVV10": {"reaction_energy_eV": -1.25}}]}, "Al₂O₃": {"whole_molecule": {"held_by": "1 bond between its N and the face's Al and 1 hydrogen bond between its N and the face's H", "shortest_distances_Å": {"its N to the face's Al": 2.14, "its N to the face's H": 1.72}, "its_most_stretched_bond": "Si–N, by 6%", "bader_charge_of_the_bound_molecule_e": 0.06, "binding_energy_eV": {"r²SCAN+rVV10": -1.41, "rev-vdW-DF2": -1.26, "optB88-vdW": -1.57, "HSE06-D3(BJ)": -1.4, "ωB97M-V": -1.52, "spread": "0.31 eV (22%)"}, "vibrations": "calculated", "desorption": {"log10_prefactor_per_second_at_250_C": 21.1, "log10_rate_constant_per_second": {"r²SCAN+rVV10": [6.0, 8.9, 10.8], "rev-vdW-DF2": [7.7, 10.3, 12.0], "optB88-vdW": [4.1, 7.4, 9.6], "HSE06-D3(BJ)": [6.1, 9.0, 10.9], "ωB97M-V": [4.6, 7.8, 9.9], "spread": [3.6, 2.9, 2.4]}}}, "fastest_reaction_by_r²SCAN+rVV10_at_250_C": {"equation": "O–H* + SiMe₂(NMe₂)₂ → O–SiMe₂(NMe₂)* + HNMe₂", "sort": "exchange of its NMe₂ with the face's O–H", "lengths_at_its_top_Å": {"O–H, parting": 1.28, "H–N, forming": 1.19, "Si–O, forming": 2.71}, "desorption_barrier_of_the_by_product_eV": {"r²SCAN+rVV10": 0.49, "rev-vdW-DF2": 0.39, "optB88-vdW": 0.53, "HSE06-D3(BJ)": 0.47, "ωB97M-V": 0.49, "spread": "0.14 eV (29%)"}, "vibrations": "calculated", "log10_prefactor_per_second_at_250_C": 11.7}, "other_reactions": [{"equation": "SiMe₂(NMe₂)₂ → SiMe₂(NMe₂)* + NMe₂*, with one of the face's OH pulled off it and onto the Si in the product's settled form, so that the unit has no bond to the face", "doubts": ["Some of these results are doubtful; see the notes after them."], "r²SCAN+rVV10": {"reaction_energy_eV": -1.44}, "notes_on_the_results": {"doubts": ["One of its bonds parts where no saddle was located, so its saddle is that of another stage.", "Its product is a neutral SiC₄H₁₃NO with no bond to the face, which could desorb. That wasn't calculated, so its rate isn't that of anything's staying, and leaves out any escape before that product falls back.", "Its reaction energy is that of a lower form of the product, to which no way was calculated."]}}]}}, "inhibitor_layers": {"TiN(100)": {"form": "a layer of SiC₄H₁₂N and C₂H₆N from SiMe₂(NMe₂)₂, held by Si–N and N–Ti bonds (SiMe₂(NMe₂)₂ → SiC₄H₁₂N* + C₂H₆N*)", "molecules_in_the_cell": 2, "molecules_per_nm2": 1.1, "height_Å": 4.0, "bonds_to_the_face_of_its_largest_fragment": {"Si–N": {"for_each_molecule": 1.0, "mean_Å": 1.73}, "N–Ti": {"for_each_molecule": 1.0, "mean_Å": 2.36}}, "share_of_the_face_hidden_from_above": 0.72, "widest_opening_from_above_Å": 2.9, "widest_opening_with_one_missing_Å": 9.0, "energy_of_adding_the_first_eV": {"r²SCAN+rVV10": -1.53, "rev-vdW-DF2": -1.19, "optB88-vdW": -1.41, "spread": "0.34 eV (22%)"}, "loss_by_heat": {"equation": "C₄H₁₂NSi* → CH₃* + C₃H₉NSi*", "doubts": ["Only the scission of one of each molecule's Si–C bonds was searched. Its other bonds may part far sooner.", "Some of these results are doubtful; see the notes after them."], "reaction_energy_eV": {"r²SCAN+rVV10": 1.44, "rev-vdW-DF2": 1.49, "optB88-vdW": 1.44, "spread": "0.05 eV (3%)"}, "vibrations": "calculated and estimated", "log10_rate_of_crossing_its_top_per_molecule_per_second": {"r²SCAN+rVV10": [-7.1, -3.3, -0.7], "rev-vdW-DF2": [-7.4, -3.5, -0.9], "optB88-vdW": [-7.6, -3.6, -1.0], "spread": [0.5, 0.3, 0.3]}, "notes_on_the_results": {"doubts": ["By r²SCAN+rVV10 at 250 °C its product mostly falls back, so its rate of crossing is an upper limit on its decomposing by this path.", "In C₄H₁₂NSi* → CH₃* + C₃H₉NSi* nothing was followed to the gas. Its products lie where the path ended, which may be far above their lowest places. So the molecule may decompose nearly as fast as it crosses that top."]}}, "loss_by_H₂": {"equation": "C₄H₁₂NSi* + H₂ → C₄H₁₃NSi + H*", "reaction_energy_with_the_by_product_in_the_gas_eV": {"r²SCAN+rVV10": 2.09, "rev-vdW-DF2": 1.86, "optB88-vdW": 2.05, "spread": "0.23 eV (11%)"}, "vibrations": "calculated", "log10_rate_per_molecule_per_second": {"r²SCAN+rVV10": [-24.6, -19.1, -15.4], "rev-vdW-DF2": [-23.7, -18.4, -14.8], "optB88-vdW": [-23.7, -18.4, -14.8], "spread": [0.9, 0.7, 0.6]}, "notes_on_the_results": {"doubts": ["Bonds other than its own changed too, and the energies include that."]}}}, "Al₂O₃": {"form": "a layer of SiC₄H₁₂N from SiMe₂(NMe₂)₂, held by Si–O bonds, in place of some of the face's H (SiMe₂(NMe₂)₂ + H* → SiC₄H₁₂N* + C₂H₇N)", "molecules_in_the_cell": 2, "molecules_per_nm2": 1.8, "height_Å": 3.6, "bonds_to_the_face": {"Si–O": {"for_each_molecule": 1.0, "mean_Å": 1.65}}, "hydrogen_bonds": {"the face's O–H to its N": {"for_each_molecule": 1.0, "mean_Å": 2.12}}, "share_of_the_face_hidden_from_above": 0.73, "widest_opening_from_above_Å": 3.0, "widest_opening_with_one_missing_Å": 7.0, "face's_protons_left_in_the_cell": {"O–H": 6}, "energy_of_adding_the_first_eV": {"r²SCAN+rVV10": -1.49, "rev-vdW-DF2": -1.36, "optB88-vdW": -1.55, "HSE06-D3(BJ)": -1.55, "ωB97M-V": -1.46, "spread": "0.19 eV (13%)"}, "loss_by_heat": {"equation": "C₄H₁₂NOSi* + H* → C₄H₁₃NOSi", "doubts": ["Some of these results are doubtful; see the notes after them."], "note": "In r²SCAN+rVV10 its top is crossed far faster than this, and the rate is set by the escape of what leaves.", "reaction_energy_with_the_by_product_adsorbed_eV": {"r²SCAN+rVV10": 0.38, "rev-vdW-DF2": 0.32, "optB88-vdW": 0.3, "HSE06-D3(BJ)": 0.41, "ωB97M-V": 0.39, "spread": "0.11 eV (29%)"}, "reaction_energy_with_the_by_product_in_the_gas_eV": {"r²SCAN+rVV10": 1.76, "rev-vdW-DF2": 1.56, "optB88-vdW": 1.81, "HSE06-D3(BJ)": 1.86, "ωB97M-V": 1.78, "spread": "0.30 eV (17%)"}, "vibrations": "calculated", "log10_rate_per_molecule_per_second": {"r²SCAN+rVV10": [-0.3, 3.5, 6.0], "rev-vdW-DF2": [2.1, 5.4, 7.7], "optB88-vdW": [-0.9, 3.0, 5.6], "HSE06-D3(BJ)": [-1.5, 2.5, 5.2], "ωB97M-V": [-0.5, 3.3, 5.9], "spread": [3.6, 2.9, 2.5]}, "notes_on_the_results": {"doubts": ["The layer is crowded, in that its weakest molecule gains 0.3 eV less than a lone one in r²SCAN+rVV10. Any one molecule's loss can relieve that, so a fast loss may only thin the layer."]}}, "loss_by_H₂": {"equation": "C₄H₁₂NOSi* + H₂ → C₄H₁₃NOSi + H*", "doubts": ["Where a top has no imaginary vibration, its softest one is taken as the reaction's.", "Some of these results are doubtful; see the notes after them."], "reaction_energy_with_the_by_product_in_the_gas_eV": {"r²SCAN+rVV10": 2.37, "rev-vdW-DF2": 2.23, "optB88-vdW": 2.53, "HSE06-D3(BJ)": 2.31, "ωB97M-V": 2.36, "spread": "0.30 eV (13%)"}, "vibrations": "calculated", "log10_rate_per_molecule_per_second": {"r²SCAN+rVV10": [-19.6, -15.1, -12.2], "rev-vdW-DF2": [-19.4, -15.1, -12.1], "optB88-vdW": [-20.8, -15.6, -12.5], "HSE06-D3(BJ)": [-18.8, -14.5, -11.6], "ωB97M-V": [-19.1, -14.6, -11.7], "spread": [2.0, 1.1, 0.9]}, "notes_on_the_results": {"doubts": ["Its top has no imaginary vibration among the atoms that were moved, so it's very flat, or needs more of the face to move.", "The layer is crowded, in that its weakest molecule gains 0.3 eV less than a lone one in r²SCAN+rVV10. Any one molecule's loss can relieve that, so a fast loss may only thin the layer."]}}}}, "precursor_on_a_full_layer": {"TiN(100)": {"note": "These take the layer as given, though r²SCAN+rVV10 doesn't show it to stay at 350 °C.", "not_searched": ["The clean face's reaction Mo(NtBu)₂(NMe₂)₂ → C₁₂H₂₉MoN₄* + H*, by C–H scission, with the H going to the face's N wasn't searched here."], "whole_molecule": {"held_by": "no bond or hydrogen bond, going by distances", "shortest_distances_Å": {"its H to the face's Ti": 2.82}, "height_of_its_Mo_above_the_undisturbed_layer's_highest_heavy_atom_Å": 3.2, "bader_charge_of_the_bound_molecule_e": -0.02, "binding_energy_eV": {"r²SCAN+rVV10": -0.9, "rev-vdW-DF2": -0.71, "optB88-vdW": -1.08, "spread": "0.37 eV (41%)"}, "vibrations": "estimated", "desorption": {"log10_prefactor_per_second_at_250_C": 19.7, "log10_rate_constant_per_second": {"r²SCAN+rVV10": [10.3, 12.1, "at once"], "rev-vdW-DF2": [12.6, "at once", "at once"], "optB88-vdW": [8.2, 10.4, 11.9], "spread": [4.4, null, null]}}}, "fastest_reaction_by_r²SCAN+rVV10_at_250_C": {"equation": "Mo(NtBu)₂(NMe₂)₂ → Mo(NtBu)₂(NMe₂)* + NMe₂*", "doubts": ["Some of these results are doubtful; see the notes after them."], "sort": "scission of its Mo–NMe₂ bond", "lengths_at_its_top_Å": {"Mo–N, parting": 2.9}, "reaction_energy_eV": {"r²SCAN+rVV10": -0.2, "rev-vdW-DF2": 0.22, "optB88-vdW": -0.27, "spread": "0.49 eV (245%)"}, "vibrations": "estimated", "log10_prefactor_per_second_at_250_C": 11.5, "notes_on_the_results": {"doubts": ["By r²SCAN+rVV10 at 250 °C its product mostly falls back, so its rate rests on the assumed further step, and would be higher if that is quicker.", "Its product has a MoC₁₀H₂₄N₃ with no bond to the face or the layer. Whether that would stay wasn't calculated."]}}, "other_reactions": [{"equation": "[C₄H₁₂NSi]* + Mo(NtBu)₂(NMe₂)₂ → NMe₂* + [C₄H₁₂NSi]Mo(NtBu)₂(NMe₂)*, where the inhibitor's group is in square brackets", "doubts": ["Some of these results are doubtful; see the notes after them."], "r²SCAN+rVV10": {"reaction_energy_eV": 1.0}, "notes_on_the_results": {"doubts": ["At 250 °C its product mostly falls back.", "Other bonds changed too, or an inhibitor was pushed up, and the energies include that.", "The single point of the reaction's top lies 0.09 eV below the run that made its structure, so the two are probably in different electronic states."]}}]}, "Al₂O₃": {"note": "These take the layer as given, though r²SCAN+rVV10 doesn't show it to stay at 250 or 350 °C.", "doubts": ["Some of these results are doubtful; see the notes after them."], "not_searched": ["The clean face's reaction O–H* + Mo(NtBu)₂(NMe₂)₂ → O–Mo(NtBu)(NHtBu)(NMe₂)₂* wasn't searched here."], "whole_molecule": {"held_by": "no bond or hydrogen bond, going by distances", "shortest_distances_Å": {"its H to an inhibitor's H": 2.0}, "height_of_its_Mo_above_the_undisturbed_layer's_highest_heavy_atom_Å": 2.6, "bader_charge_of_the_bound_molecule_e": 0.01, "binding_energy_eV": {"r²SCAN+rVV10": -0.69, "rev-vdW-DF2": -0.57, "optB88-vdW": -0.97, "HSE06-D3(BJ)": -0.76, "ωB97M-V": -0.83, "spread": "0.40 eV (58%)"}, "vibrations": "estimated", "desorption": {"log10_rate_constant_per_second": {"r²SCAN+rVV10": [12.8, "at once", "at once"], "rev-vdW-DF2": ["at once", "at once", "at once"], "optB88-vdW": [9.5, 11.5, 12.8], "HSE06-D3(BJ)": [12.0, "at once", "at once"], "ωB97M-V": [11.2, 12.9, "at once"]}}}, "other_reactions": [{"equation": "O–[C₄H₁₂NSi]* + Mo(NtBu)₂(NMe₂)₂ → O–Mo(NtBu)₂(NMe₂)* + [C₄H₁₂NSi]NMe₂, where the inhibitor's group is in square brackets", "doubts": ["Its way in between the inhibitors wasn't followed all the way from the gas, and may have a higher point.", "Some of these results are doubtful; see the notes after them."], "r²SCAN+rVV10": {"reaction_energy_with_the_by_product_in_the_gas_eV": 0.34}, "notes_on_the_results": {"doubts": ["Its saddle wasn't followed down to the reactants and the products.", "Other bonds changed too, or an inhibitor was pushed up, and the energies include that."]}}], "notes_on_the_results": {"doubts": ["The bound precursor comes within 2.6 Å of its periodic image, so its energy includes that contact."]}}}, "precursor_on_a_layer_with_one_molecule_missing": {"TiN(100)": {"note": "These take the layer as given, though r²SCAN+rVV10 doesn't show it to stay at 350 °C.", "not_searched": ["No further reaction was searched, since in the learned potential the precursor reacts freely with the face itself."], "whole_molecule": {"held_by": "bonding of its N to the face's Ti and bonding of its Mo to the face's N", "shortest_distances_Å": {"its N to the face's Ti": 1.93}, "height_of_its_Mo_above_the_undisturbed_layer's_highest_heavy_atom_Å": -0.7, "bader_charge_of_the_bound_molecule_e": -1.19, "binding_energy_eV": {"r²SCAN+rVV10": -3.6, "rev-vdW-DF2": -2.89, "optB88-vdW": -3.39, "spread": "0.71 eV (20%)"}, "vibrations": "estimated", "desorption": {"log10_prefactor_per_second_at_250_C": 25.2, "log10_rate_constant_per_second": {"r²SCAN+rVV10": [-16.7, -8.7, -3.3], "rev-vdW-DF2": [-8.3, -1.9, 2.5], "optB88-vdW": [-14.2, -6.6, -1.5], "spread": [8.4, 6.8, 5.8]}}}, "fastest_reaction_by_r²SCAN+rVV10_at_250_C": {"equation": "Mo(NtBu)₂(NMe₂)₂ → Mo(NtBu)₂(NMe₂)* + NMe₂*", "doubts": ["Some of these results are doubtful; see the notes after them."], "sort": "scission of its Mo–NMe₂ bond", "lengths_at_its_top_Å": {"Mo–N, parting": 2.56}, "reaction_energy_eV": {"r²SCAN+rVV10": -3.47, "rev-vdW-DF2": -2.69, "optB88-vdW": -3.23, "spread": "0.78 eV (22%)"}, "vibrations": "estimated", "log10_prefactor_per_second_at_250_C": 14.1, "notes_on_the_results": {"doubts": ["Its saddle wasn't followed down to the reactants and the products."]}}}, "Al₂O₃": {"note": "These take the layer as given, though r²SCAN+rVV10 doesn't show it to stay at 250 or 350 °C.", "doubts": ["Some of these results are doubtful; see the notes after them."], "not_searched": ["The clean face's reaction O–H* + Mo(NtBu)₂(NMe₂)₂ → O–Mo(NtBu)(NHtBu)(NMe₂)₂* wasn't searched here."], "whole_molecule": {"held_by": "hydrogen bonding of its N to the face's H", "shortest_distances_Å": {"its N to the face's H": 1.71}, "height_of_its_Mo_above_the_undisturbed_layer's_highest_heavy_atom_Å": 0.5, "bader_charge_of_the_bound_molecule_e": 0.07, "binding_energy_eV": {"r²SCAN+rVV10": -1.25, "rev-vdW-DF2": -1.1, "optB88-vdW": -1.63, "HSE06-D3(BJ)": -1.36, "ωB97M-V": -1.41, "spread": "0.53 eV (42%)"}, "vibrations": "estimated", "desorption": {"log10_prefactor_per_second_at_250_C": 19.7, "log10_rate_constant_per_second": {"r²SCAN+rVV10": [6.1, 8.7, 10.5], "rev-vdW-DF2": [7.9, 10.2, 11.7], "optB88-vdW": [1.7, 5.1, 7.5], "HSE06-D3(BJ)": [4.8, 7.7, 9.6], "ωB97M-V": [4.3, 7.3, 9.2], "spread": [6.2, 5.1, 4.2]}}}, "other_reactions": [{"equation": "O–[C₄H₁₂NSi]* + Mo(NtBu)₂(NMe₂)₂ → O–Mo(NtBu)₂(NMe₂)* + [C₄H₁₂NSi]NMe₂, where the inhibitor's group is in square brackets", "doubts": ["Some of these results are doubtful; see the notes after them."], "r²SCAN+rVV10": {"reaction_energy_with_the_by_product_in_the_gas_eV": 0.29}, "notes_on_the_results": {"doubts": ["Its saddle wasn't followed down to the reactants and the products.", "Other bonds changed too, or an inhibitor was pushed up, and the energies include that."]}}], "notes_on_the_results": {"doubts": ["The bound precursor comes within 2.7 Å of its periodic image, so its energy includes that contact.", "The whole precursor also has a lower state between the inhibitors. In r²SCAN+rVV10 it lies at -1.62 eV from the gas, and a held structure on that way in at -0.61. The rates don't wait in it, and so may be too high where it's cool."]}}}, "comparison": {"about": "These are calculated steps on ideal slabs, and no forecast of whether or where a film grows, even where the methods agree. A rule that we built on such steps called 22 of 50 published cases of selective deposition rightly (44%), where always saying “no selectivity” gets 25. What follows comes from the same states as the rates above. The precursor's uptake is how often an empty site gains it for at least a second. Where the bound molecule stays that long, every collision is assumed to count, less any that a calculated saddle before that state turns back. Otherwise it's the collisions times the chance of its likeliest reaction that leaves its central atom there. It has a range where a product can fall back or carry that atom off, or where the whole molecule, if it ignored its neighbours, would fill most sites but leaves within a second, as the further step that uses that state up takes a second or no time. Where r²SCAN+rVV10 has a by-product leave within that second, its calculated exit is the further step, and gives no range. By our own criterion the inhibitor stays where a lone molecule takes the layer's form within 100 s at 100 Pa, and then can't return to the gas within a second. A form that loses an H to a metal, or an acidic one to a bare metallic nitride's N or a metal's adsorbed O (whose hop to the metal is assumed), stays instead unless it's over 0.2 eV uphill in free energy, with that H adsorbed or gone as H₂ at 0.1 Pa, and always where we lack the H's energy. The layer is then taken to be complete, unless heat removes one of its molecules, or takes one over the top of a scission on a metal (other than a β hydrogen's), within a second, which may only thin it, and the precursor then has no rate. Nor has it where a form that wouldn't last crosses such a top, or loses one of two fragments other than H, sooner than it returns to the gas. Otherwise, where no form stays the surface is taken to be clean, though a few molecules may still break there, and where only another form does, whose layer wasn't calculated, the precursor has no rate. A layer is full by our own cut-off on what a further molecule gains, and a missing molecule's site is as it was before the inhibitor came. Further bonds, cross-links and reactions of a molecule's leftover ligands are left out, and only a few sorts of loss were searched. A form that has given off a by-product is assumed not to return, though on a hydroxylated oxide it might, by taking a neighbouring OH's proton.", "the_inhibitor's_fate": {"TiN(100)": {"note": "These leave out a possible way of decomposing, which wasn't searched.", "r²SCAN+rVV10": ["stays", "stays", "doesn't stay"], "rev-vdW-DF2": ["reacts too slowly to stay", "doesn't stay", "doesn't stay"], "optB88-vdW": ["stays", "stays", "doesn't stay"]}, "Al₂O₃": {"r²SCAN+rVV10": ["stays", "thins or decomposes", "thins or decomposes"], "rev-vdW-DF2": ["thins or decomposes", "thins or decomposes", "thins or decomposes"], "optB88-vdW": ["stays", "thins or decomposes", "thins or decomposes"], "HSE06-D3(BJ)": ["stays", "thins or decomposes", "thins or decomposes"], "ωB97M-V": ["stays", "thins or decomposes", "thins or decomposes"]}}, "log10_of_the_precursor's_uptake_on_TiN(100)_over_that_on_Al₂O₃": {"without the inhibitor": {"r²SCAN+rVV10": [0.0, 0.0, 0.6], "rev-vdW-DF2": [0.2, "0.3 to 1.6", "1.8 to 2.8"], "optB88-vdW": [0.0, 0.0, 0.2], "spread": [0.2, 1.6, 2.6]}}, "at_250_C": {"the inhibitor": "By r²SCAN+rVV10, on TiN(100) the inhibitor stays, and on Al₂O₃ it thins or decomposes. On TiN(100) the layer may decompose far sooner than calculated, by a scission that wasn't searched. On TiN(100) each of its molecules keeps a reactive group on its Si, whose further reactions are left out. On Al₂O₃ heat removes a better-held molecule of the layer in about 10^-3 s (C₄H₁₂NOSi* + H* → C₄H₁₃NOSi, +1.8 eV). What that leaves can differ from the calculated gap. By rev-vdW-DF2, on TiN(100) it doesn't stay.", "without the inhibitor": "By r²SCAN+rVV10, on TiN(100) the precursor binds by 4.4 eV and stays, and is assumed to be taken up at every collision, which is an upper limit, as any barrier on its way in is left out. On Al₂O₃ the precursor is taken up by reacting (O–H* + Mo(NtBu)₂(NMe₂)₂ → O–Mo(NtBu)₂(NMe₂)* + HNMe₂ (one of its paths)), at about 10^4 s⁻¹. Its calculated uptake is within tenfold on the two by r²SCAN+rVV10 and optB88-vdW, but left undecided between the two by rev-vdW-DF2. It's over 1 s⁻¹ on both by all 3 methods."}}, "run_times": {"about": "Measured hours of all the calculations that this pair draws on, most of which other records share. A card is a GPU.", "programs": ["dft", "dft", "PET-MAD-S 1.6.0", "dft-python", "simple-dftd3 1.7"], "r²SCAN+rVV10": {"core_hours": 3201.58}, "rev-vdW-DF2": {"core_hours": 195.16}, "optB88-vdW": {"core_hours": 171.07}, "HSE06-D3(BJ)": {"core_hours": 63.66, "card_hours": 0.23}, "ωB97M-V": {"core_hours": 119.62, "card_hours": 0.58}, "searches, and other runs": {"core_hours": 1179.25, "card_hours": 0.43}}}